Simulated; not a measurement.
{"material": "V₃Ir on BeTe(001)", "family": "metallic compounds on III–V and II–VI semiconductors", "design": {"semiconductor": "BeTe", "face": "(001)", "contact": "V3Ir"}, "name": "V₃Ir on BeTe(001)", "semiconductor": "BeTe", "semiconductor_face": "(001)", "contact": "V3Ir", "contact_structure": "relaxed from COD 1523683", "contact_space_group": "Pm-3n", "spin": "none, so any magnetic order is left out", "terminating_element": null, "segregated_element": null, "method": "Periodic cells of alternating semiconductor and contact, each with two interfaces and its own orientation of the contact, which takes the strain. The learned potential PET-MAD chose each cell's endings and arrangement. Our DFT code then relaxed all but the semiconductor's middle in r²SCAN (PAW, 480 eV). A barrier joins r²SCAN's Fermi level to the bulk's HSE06 band edges through the electrostatic potential in that middle, with spin–orbit coupling in the valence edge. It and the interface energy are means of the cell's two interfaces. The interface energy is against the bulk semiconductor and the strained contact, whose strain energy is the learned potential's, at the chemical potentials given, which are in the middle of any range that is left free, and against the pure element for any added atoms. That with no reservoir has each cell at the potentials that favour it least, of those that the two crystals allow. A relaxation has settled once its forces are under 0.12 eV/Å and the next step promises under 0.03 eV, or once they are under 0.35 eV/Å and two steps have gained under 0.03 eV.", "check_against_measurements": {"summary": "This method failed its comparison with measurements on such contacts. Against 47 published barriers of cleanly laid contacts on III–V crystals, nearly all pure metals and two on an antimony-covered face, it was 0.30 eV off (root mean square), and 0.19 eV too low on average. The difference between two contacts on one crystal was 0.22 eV off, which is worse than the 0.17 eV of predicting none, though the difference between two semiconductors under one metal did beat that. These compounds, the ordered alloys and interface energies are unchecked. So these values are this method's, and aren't known to be a real contact's.", "properties": {}}, "notes": ["with one cell, the barrier is that of the arrangement found, and another search could give a different one", "every interface is clean and at 0 K; the search lets the outer 3 to 4 Å of each crystal mix, which for a reactive metal can take up most or all of the contact, as that may be only 11 Å thick", "the search is short and can miss the lowest arrangement, and the barriers have no image lowering or band bending", "the k-mesh is shifted to leave out the zone's centre, so states at a band's very edge aren't sampled; a negative barrier means that the Fermi level lies in the band, and its size is rough", "VASP supplied the band edges' small steps from the k-mesh to the true extrema, and the spin–orbit shift", "the comparison with measurements above has no II–VI crystal; in a separate one, electron barriers on ZnS, ZnTe and CdTe were nearly 0.4 eV too low"], "caution": "Some of these results are doubtful; see the notes after them.", "electron_barrier_eV": 2.27, "hole_barrier_eV": 0.14, "hse06_band_gap_eV": 2.41, "interface_energy_J_per_m2": 1.78, "interface_energy_with_no_reservoir_J_per_m2": 2.17, "values_are": "means over the cells", "cells_without_a_result": 0, "barrier_standard_error_eV": 0.14, "barrier_standard_error_is": "from the 0.14 eV by which such a contact's cells usually scatter", "chemical_potentials_against_the_elements_eV": {"Be": -0.47, "Te": -0.47, "V": -0.38, "Ir": -1.13}, "cells": [{"contact_face": "(110)", "contact_strains_percent": [3.1, -2.8], "area_angstrom2": 96.1, "formula": "Be48Ir24Te54V77", "electron_barrier_eV": 2.27, "hole_barrier_eV": 0.14, "interface_energy_J_per_m2": 1.78, "rough_electron_barriers_at_the_semiconductors_upper_and_lower_faces_from_the_field_in_its_middle_eV": [2.36, 2.18], "k_mesh": [4, 2, 1], "largest_force_eV_per_angstrom": 0.062, "relaxation_settled": true, "thickest_mixed_layer_angstrom": 0.5, "contact_atoms": 101, "contact_atoms_over_3.6_angstrom_from_the_semiconductors": 72, "structure_from_the_learned_potential": {"lattice_angstrom": [[8.005, 0.0, 0.0], [0.0, 12.007, 0.0], [-2.788, -2.074, 39.46]], "species": ["V", "V", "V", "V", "V", "V", "Ir", "Ir", "Ir", "Ir", "Ir", "Ir", "V", "V", "V", "V", "V", "V", "V", "V", "V", "V", "V", "Be", "Be", "V", "Te", "Te", "Te", "Te", "Te", "Te", "Be", "Be", "Be", "Be", "Te", "Te", "Te", "Te", "Te", "Te", "Be", "Be", "Be", "Be", "Be", "Be", "Te", "Te", "Te", "Te", "Te", "Te", "Be", "Be", "Be", "Be", "Be", "Be", "Te", "Te", "Te", "Te", "Te", "Te", "Be", "Be", "Be", "Be", "Be", "Be", "Te", "Te", "Te", "Te", "Te", "Te", "Be", "Be", "Be", "Be", "Be", "Be", "Te", "Te", "Te", "Te", "Te", "Te", "Be", "Be", "Be", "Be", "Be", "Be", "Te", "Te", "Te", "Te", "Te", "Te", "Be", "Be", "Be", "Be", "Be", "Be", "Te", "Te", "Te", "Te", "Te", "Te", "Be", "Be", "Be", "Be", "Te", "Te", "Te", "Te", "Te", "Te", "Be", "Be", "V", "V", "V", "V", "V", "V", "V", "V", "V", "V", "V", "Ir", "Ir", "Ir", "Ir", "Ir", "Ir", "V", "V", "V", "V", "V", "V", "V", "V", "V", "V", "V", "V", "V", "V", "V", "V", "V", "V", "Ir", "Ir", "Ir", "Ir", "Ir", "Ir", "V", "V", "V", "V", "V", "V", "V", "V", "V", "V", "V", "V", "V", "V", "V", "V", "V", "V", "Ir", "Ir", "Ir", "Ir", "Ir", "Ir", "V", "V", "V", "V", "V", "V", "V", "V", "V", "V", "V", "V"], "cartesian_positions_angstrom": [[1.257, 2.51, -15.622], [1.304, 5.542, -15.603], [6.67, 9.556, -15.608], [6.621, 6.5, -15.601], [3.958, 10.484, -15.574], [3.965, 1.539, -15.562], [0.703, 8.023, -14.83], [7.221, 4.012, -14.82], [5.951, 0.01, -14.785], [3.229, 4.029, -14.735], [1.951, 0.021, -14.743], [4.701, 8.01, -14.719], [0.016, 10.618, -13.972], [2.606, 6.543, -13.932], [5.314, 5.479, -13.922], [2.64, 9.496, -13.927], [5.274, 2.496, -13.894], [7.867, 1.472, -13.891], [0.986, 4.071, -13.188], [6.965, 7.992, -13.178], [2.44, 2.056, -13.15], [3.967, 11.984, -13.13], [5.483, 9.978, -13.13], [3.655, 4.12, -12.549], [4.288, 7.902, -12.519], [6.489, 0.344, -12.212], [8.016, 6.044, -11.447], [3.481, 9.987, -11.385], [7.66, 9.981, -11.412], [0.389, 2.125, -11.336], [4.375, 1.956, -11.315], [4.006, 5.995, -11.122], [6.134, 6.032, -9.754], [1.882, 6.006, -9.743], [6.238, 2.014, -9.66], [1.762, 10.017, -9.623], [1.96, 0.083, -8.558], [2.026, 3.966, -8.523], [6.046, 11.943, -8.593], [5.989, 8.062, -8.525], [6.084, 4.033, -8.425], [1.928, 7.993, -8.407], [3.986, -0.002, -7.177], [0.012, 12.006, -7.112], [3.968, 4.022, -7.078], [4.048, 7.994, -7.077], [0.115, 4.015, -7.037], [7.893, 7.99, -7.032], [4.004, 1.994, -5.689], [4.005, 6.006, -5.646], [4.011, 10.017, -5.685], [0.007, 1.994, -5.653], [-0.001, 6.0, -5.622], [-0.012, 10.012, -5.651], [6.004, 10.006, -4.245], [6.004, 2.001, -4.245], [6.004, 6.004, -4.245], [2.001, 10.006, -4.245], [2.001, 2.001, -4.245], [2.001, 6.004, -4.245], [6.004, 12.007, -2.83], [6.004, 4.002, -2.83], [6.004, 8.005, -2.83], [2.001, 12.007, -2.83], [2.001, 4.002, -2.83], [2.001, 8.005, -2.83], [0.0, 8.005, -1.415], [0.0, 0.0, -1.415], [0.0, 4.002, -1.415], [4.002, 8.005, -1.415], [4.002, 0.0, -1.415], [4.002, 4.002, -1.415], [0.0, 10.006, 0.0], [0.0, 2.001, 0.0], [0.0, 6.004, 0.0], [4.002, 10.006, 0.0], [4.002, 2.001, 0.0], [4.002, 6.004, 0.0], [2.001, 6.004, 1.415], [2.001, 10.006, 1.415], [2.001, 2.001, 1.415], [6.004, 6.004, 1.415], [6.004, 10.006, 1.415], [6.004, 2.001, 1.415], [2.001, 8.005, 2.83], [2.001, 12.007, 2.83], [2.001, 4.002, 2.83], [6.004, 8.005, 2.83], [6.004, 12.007, 2.83], [6.004, 4.002, 2.83], [4.002, 4.002, 4.245], [4.002, 8.005, 4.245], [4.002, 0.0, 4.245], [8.005, 4.002, 4.245], [8.005, 8.005, 4.245], [8.005, 0.0, 4.245], [3.999, 5.999, 5.652], [3.998, 9.997, 5.636], [4.005, 2.013, 5.649], [0.001, 5.993, 5.666], [-0.002, 9.997, 5.648], [8.011, 2.016, 5.672], [5.984, 10.053, 7.056], [2.01, 10.074, 7.06], [5.986, 5.894, 7.084], [2.013, 5.918, 7.096], [5.98, 2.015, 7.108], [2.035, 2.062, 7.122], [1.87, 0.026, 8.466], [5.962, 7.972, 8.444], [1.978, 8.0, 8.456], [6.065, 11.981, 8.486], [6.149, 3.989, 8.566], [1.996, 4.042, 8.62], [3.957, 11.946, 9.501], [4.097, 4.06, 9.742], [7.959, 8.063, 9.805], [3.976, 7.955, 9.853], [0.311, 1.917, 11.198], [3.502, 9.968, 11.252], [4.255, 1.907, 11.261], [7.363, 10.0, 11.243], [4.379, 6.166, 11.53], [0.364, 6.313, 11.556], [7.54, 4.124, 12.372], [2.174, 0.528, 12.389], [1.34, 9.906, 12.995], [6.361, 1.993, 13.02], [7.825, 11.955, 13.008], [4.963, 4.014, 13.065], [2.638, 7.802, 13.066], [6.464, 6.431, 13.663], [1.136, 2.479, 13.79], [6.556, 9.418, 13.774], [3.895, 10.482, 13.834], [3.819, 1.473, 13.9], [1.206, 5.36, 13.884], [0.519, 7.941, 14.548], [1.856, 11.959, 14.587], [5.836, 11.947, 14.605], [7.126, 3.958, 14.607], [4.564, 7.929, 14.622], [3.133, 3.94, 14.71], [7.834, 10.417, 15.409], [7.863, 1.473, 15.437], [2.554, 9.473, 15.433], [5.175, 5.461, 15.466], [2.51, 6.428, 15.471], [5.156, 2.435, 15.509], [1.139, 3.946, 16.345], [3.842, 11.949, 16.342], [6.534, 7.925, 16.283], [7.837, 5.949, 16.271], [2.491, 1.933, 16.341], [5.191, 9.936, 16.306], [1.176, 8.446, 17.063], [3.849, 4.463, 17.171], [6.517, 0.444, 17.114], [3.84, 7.442, 17.131], [6.511, 3.448, 17.123], [1.18, 11.439, 17.091], [1.836, 5.953, 17.976], [4.507, 1.945, 17.999], [7.187, 9.946, 17.957], [5.851, 5.949, 17.978], [0.499, 1.933, 17.99], [3.175, 9.937, 17.97], [7.846, 7.442, 18.806], [2.504, 3.443, 18.832], [5.174, 11.439, 18.821], [7.849, 4.454, 18.831], [2.506, 0.442, 18.835], [5.189, 8.453, 18.816], [6.506, 1.944, 19.653], [1.17, 9.942, 19.635], [3.844, 5.95, 19.658], [5.176, 3.947, 19.664], [7.841, 11.943, 19.657], [2.508, 7.945, 19.651], [6.521, 6.456, 20.488], [1.165, 2.444, 20.511], [3.844, 10.451, 20.481], [1.178, 5.441, 20.501], [3.831, 1.433, 20.499], [6.515, 9.446, 20.482], [7.184, 3.949, 21.342], [1.829, 11.938, 21.339], [4.515, 7.952, 21.326], [3.17, 3.941, 21.344], [5.839, 11.954, 21.327], [0.517, 7.95, 21.329], [5.174, 5.438, 22.158], [7.84, 1.447, 22.194], [2.496, 9.435, 22.176], [5.179, 2.456, 22.167], [7.848, 10.46, 22.194], [2.524, 6.452, 22.209], [3.82, 11.932, 23.004], [6.529, 7.956, 22.986], [1.179, 3.952, 23.044], [2.457, 1.947, 23.02], [5.176, 9.964, 22.987], [7.899, 5.934, 23.006]]}, "structure_relaxed_in_r2scan": {"lattice_angstrom": [[8.005, 0.0, 0.0], [0.0, 12.007, 0.0], [-2.779, -2.076, 39.423]], "species": ["V", "V", "V", "V", "V", "V", "Ir", "Ir", "Ir", "Ir", "Ir", "Ir", "V", "V", "V", "V", "V", "V", "V", "V", "V", "V", "V", "Be", "Be", "V", "Te", "Te", "Te", "Te", "Te", "Te", "Be", "Be", "Be", "Be", "Te", "Te", "Te", "Te", "Te", "Te", "Be", "Be", "Be", "Be", "Be", "Be", "Te", "Te", "Te", "Te", "Te", "Te", "Be", "Be", "Be", "Be", "Be", "Be", "Te", "Te", "Te", "Te", "Te", "Te", "Be", "Be", "Be", "Be", "Be", "Be", "Te", "Te", "Te", "Te", "Te", "Te", "Be", "Be", "Be", "Be", "Be", "Be", "Te", "Te", "Te", "Te", "Te", "Te", "Be", "Be", "Be", "Be", "Be", "Be", "Te", "Te", "Te", "Te", "Te", "Te", "Be", "Be", "Be", "Be", "Be", "Be", "Te", "Te", "Te", "Te", "Te", "Te", "Be", "Be", "Be", "Be", "Te", "Te", "Te", "Te", "Te", "Te", "Be", "Be", "V", "V", "V", "V", "V", "V", "V", "V", "V", "V", "V", "Ir", "Ir", "Ir", "Ir", "Ir", "Ir", "V", "V", "V", "V", "V", "V", "V", "V", "V", "V", "V", "V", "V", "V", "V", "V", "V", "V", "Ir", "Ir", "Ir", "Ir", "Ir", "Ir", "V", "V", "V", "V", "V", "V", "V", "V", "V", "V", "V", "V", "V", "V", "V", "V", "V", "V", "Ir", "Ir", "Ir", "Ir", "Ir", "Ir", "V", "V", "V", "V", "V", "V", "V", "V", "V", "V", "V", "V"], "cartesian_positions_angstrom": [[1.273, 2.502, -15.58], [1.285, 5.546, -15.533], [6.63, 9.548, -15.591], [6.614, 6.49, -15.529], [3.945, 10.486, -15.54], [3.956, 1.528, -15.528], [0.691, 8.08, -14.784], [7.2, 3.956, -14.759], [5.946, 0.007, -14.742], [3.235, 4.031, -14.703], [1.934, 0.006, -14.711], [4.661, 8.009, -14.695], [0.003, 10.686, -13.922], [2.559, 6.523, -13.91], [5.329, 5.488, -13.892], [2.605, 9.518, -13.872], [5.296, 2.455, -13.819], [7.866, 1.447, -13.85], [0.959, 4.095, -13.186], [6.952, 7.95, -13.195], [2.426, 2.002, -13.187], [3.983, 11.99, -13.117], [5.482, 9.999, -13.147], [3.684, 4.087, -12.526], [4.247, 7.898, -12.505], [6.42, 0.324, -12.062], [8.046, 6.059, -11.462], [3.512, 9.934, -11.351], [7.638, 9.955, -11.394], [0.388, 2.161, -11.333], [4.305, 1.969, -11.263], [4.031, 5.978, -11.126], [6.158, 6.03, -9.748], [1.886, 6.017, -9.74], [6.31, 2.046, -9.708], [1.752, 10.012, -9.617], [1.971, 0.077, -8.566], [2.018, 3.98, -8.523], [6.064, 11.974, -8.634], [6.002, 8.06, -8.531], [6.09, 4.034, -8.439], [1.933, 7.992, -8.406], [3.988, -0.001, -7.178], [0.026, 12.006, -7.119], [3.97, 4.022, -7.08], [4.058, 7.992, -7.072], [0.111, 4.019, -7.028], [7.898, 7.99, -7.022], [4.006, 1.99, -5.702], [4.006, 6.004, -5.656], [4.017, 10.022, -5.697], [0.006, 1.991, -5.665], [-0.001, 6.002, -5.626], [-0.013, 10.018, -5.661], [6.004, 10.006, -4.245], [6.004, 2.001, -4.245], [6.004, 6.004, -4.245], [2.001, 10.006, -4.245], [2.001, 2.001, -4.245], [2.001, 6.004, -4.245], [6.004, 12.007, -2.83], [6.004, 4.002, -2.83], [6.004, 8.005, -2.83], [2.001, 12.007, -2.83], [2.001, 4.002, -2.83], [2.001, 8.005, -2.83], [0.0, 8.005, -1.415], [0.0, 0.0, -1.415], [0.0, 4.002, -1.415], [4.002, 8.005, -1.415], [4.002, 0.0, -1.415], [4.002, 4.002, -1.415], [0.0, 10.006, 0.0], [0.0, 2.001, 0.0], [0.0, 6.004, 0.0], [4.002, 10.006, 0.0], [4.002, 2.001, 0.0], [4.002, 6.004, 0.0], [2.001, 6.004, 1.415], [2.001, 10.006, 1.415], [2.001, 2.001, 1.415], [6.004, 6.004, 1.415], [6.004, 10.006, 1.415], [6.004, 2.001, 1.415], [2.001, 8.005, 2.83], [2.001, 12.007, 2.83], [2.001, 4.002, 2.83], [6.004, 8.005, 2.83], [6.004, 12.007, 2.83], [6.004, 4.002, 2.83], [4.002, 4.002, 4.245], [4.002, 8.005, 4.245], [4.002, 0.0, 4.245], [8.005, 4.002, 4.245], [8.005, 8.005, 4.245], [8.005, 0.0, 4.245], [4.001, 6.0, 5.655], [4.002, 10.001, 5.642], [4.008, 2.013, 5.654], [-0.001, 5.994, 5.668], [0.006, 10.0, 5.655], [8.011, 2.018, 5.677], [5.993, 10.052, 7.042], [2.02, 10.068, 7.056], [5.99, 5.899, 7.075], [2.012, 5.92, 7.075], [5.985, 2.038, 7.096], [2.037, 2.06, 7.103], [1.886, 0.03, 8.471], [5.979, 7.983, 8.444], [1.992, 7.993, 8.459], [6.081, 11.995, 8.473], [6.136, 4.001, 8.577], [1.988, 4.042, 8.597], [3.983, 12.032, 9.462], [4.072, 4.089, 9.706], [7.98, 8.073, 9.79], [3.998, 7.932, 9.837], [0.283, 1.912, 11.199], [3.46, 9.927, 11.291], [4.254, 1.944, 11.27], [7.36, 10.028, 11.25], [4.353, 6.171, 11.567], [0.316, 6.279, 11.544], [7.641, 4.088, 12.369], [2.185, 0.53, 12.395], [1.313, 9.871, 13.02], [6.325, 1.991, 13.04], [7.808, 11.96, 13.07], [4.961, 3.998, 13.094], [2.632, 7.773, 13.124], [6.419, 6.374, 13.642], [1.139, 2.485, 13.779], [6.523, 9.408, 13.751], [3.887, 10.528, 13.846], [3.848, 1.446, 13.91], [1.224, 5.376, 13.875], [0.508, 7.956, 14.578], [1.834, 11.952, 14.591], [5.83, 11.94, 14.601], [7.142, 3.954, 14.596], [4.571, 7.964, 14.606], [3.128, 3.894, 14.69], [7.822, 10.422, 15.418], [7.855, 1.47, 15.44], [2.534, 9.492, 15.442], [5.165, 5.456, 15.433], [2.512, 6.415, 15.451], [5.186, 2.429, 15.529], [1.135, 3.948, 16.328], [3.847, 11.951, 16.337], [6.521, 7.91, 16.28], [7.828, 5.949, 16.258], [2.489, 1.933, 16.314], [5.194, 9.922, 16.288], [1.166, 8.446, 17.076], [3.841, 4.452, 17.157], [6.521, 0.44, 17.124], [3.843, 7.446, 17.121], [6.514, 3.458, 17.142], [1.174, 11.443, 17.1], [1.839, 5.948, 17.968], [4.505, 1.94, 17.999], [7.185, 9.939, 17.955], [5.84, 5.945, 17.972], [0.501, 1.94, 17.991], [3.176, 9.937, 17.968], [7.842, 7.434, 18.804], [2.504, 3.442, 18.83], [5.174, 11.435, 18.823], [7.846, 4.452, 18.826], [2.506, 0.438, 18.824], [5.188, 8.446, 18.809], [6.509, 1.937, 19.668], [1.17, 9.943, 19.646], [3.839, 5.943, 19.66], [5.176, 3.941, 19.661], [7.838, 11.94, 19.652], [2.506, 7.946, 19.641], [6.52, 6.444, 20.491], [1.168, 2.445, 20.521], [3.845, 10.446, 20.485], [1.172, 5.433, 20.503], [3.827, 1.436, 20.506], [6.511, 9.437, 20.483], [7.175, 3.939, 21.36], [1.825, 11.943, 21.338], [4.517, 7.944, 21.327], [3.174, 3.942, 21.36], [5.839, 11.947, 21.338], [0.52, 7.945, 21.329], [5.184, 5.44, 22.178], [7.837, 1.444, 22.193], [2.502, 9.438, 22.188], [5.164, 2.439, 22.187], [7.851, 10.446, 22.195], [2.522, 6.45, 22.191], [3.818, 11.928, 23.023], [6.528, 7.95, 23.001], [1.178, 3.95, 23.059], [2.453, 1.949, 23.032], [5.172, 9.954, 22.993], [7.894, 5.932, 23.007]]}}], "notes_on_the_results": {"notes": ["in cell 1 the two interfaces together are rich in the semiconductor's anions, as the search could choose among a face's endings and add atoms; a real contact with fewer to draw on could have another barrier", "the search could add or remove atoms at the chemical potentials given, as if from a reservoir, and the interface energy includes what that gained; had the two crystals been their only source, with pure elements left over, the same cells would give 2.17 J/m², or less if those elements reacted in turn"]}, "run_times": ["structure search with the learned potential PET-MAD, 2 runs (177 to 203 atoms): 859 to 1,186 s each on 16 vCPUs (AMD EPYC).", "r²SCAN relaxation in our DFT code (203 atoms): 607 s on 16 vCPUs (Intel Xeon).", "r²SCAN single point in our DFT code (203 atoms): 467 s on 60 vCPUs (AMD EPYC)."]}